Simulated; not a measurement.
{"formula": "Y3Au4Ga4", "space_group": "Immm", "property": "plasma frequency and Fermi velocity", "method": {"name": "r²SCAN", "program": "The DFT code and BoltzTraP2 26.3.1", "known_error": "In our tests on 28 metals, its plasma frequencies missed the measured ones by 13% in the median and were mostly too high, most of all in the magnets Fe and FeSn, at 1.7 and 2.6 times the measured."}, "notes": ["BoltzTraP2 interpolated the bands from 1149 irreducible k-points. The sums over the Fermi surface are at 300 K, without spin–orbit coupling. The plasma frequency is Drude's, unscreened. All electrons are taken to have one mean free path λ, which isn't calculated. Correlations that make electrons heavier are left out."], "structure": {"cell": {"a": 3.665, "b": 4.389, "c": 27.785}, "sites": [["Y", "2a", 0, 0, 0], ["Y", "4j", 0.5, 0, 0.3571], ["Au", "4i", 0, 0, 0.4504], ["Au", "4j", 0.5, 0, 0.1877], ["Ga", "4i", 0, 0, 0.2573], ["Ga", "4j", 0.5, 0, 0.0952]], "relaxed_in": "r²SCAN", "starting_structure": "a calculated one from the Alexandria database"}, "values": {"plasma_frequency_eV": 4.59, "rms_fermi_velocity_1e5_m_per_s": 6.52, "resistivity_times_mean_free_path_1e-16_ohm_m2": 16.0, "lowest_plasma_frequency_eV": 2.39, "highest_plasma_frequency_eV": 5.78, "resistivity_times_mean_free_path_along_best_axis_1e-16_ohm_m2": 10.2, "resistivity_times_mean_free_path_along_worst_axis_1e-16_ohm_m2": 56.4}, "ground_state": {"method": "r²SCAN", "program": "dft", "energy_above_hull_meV_per_atom": 31, "magnetic_order": "none"}, "notes_on_the_results": {"notes": ["The plasma frequency is 5.78 eV along a, 4.90 along b and 2.39 along c, with a root mean square of 4.59. On their own k-mesh, these sums have 0.39 states per eV and atom at the Fermi level.", "The resistivity times λ is 10.2 × 10⁻¹⁶ Ω m² along a, 14.0 along b and 56.4 along c, with a harmonic mean of 16.0."]}, "run_times": {"this_property": ["r²SCAN single point with band energies, 7 runs (11 atoms, 256 k-points): from 8 s (bands at 89 k-points) to 37 s (bands at 1,149 k-points) on 16 vCPUs (AMD EPYC), summing to 2.9 min.", "BoltzTraP2, band interpolation and Boltzmann transport, 4 runs (11 atoms, 9 bands): from 7 s (89 irreducible k-points) to 16 s (1,149 irreducible k-points) on 4 vCPUs (AMD EPYC), summing to 39 s.", "Together these used 49 vCPU-minutes."]}}